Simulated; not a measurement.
{"formula": "Mg3Fe4V6O24", "space_group": "P-1", "property": "surface energy and band edges", "of": {"face": "(0 2 1)", "termination": "half a plane of O, with O at 0.64 Å, O at 0.91 Å, O at 1.14 Å, O at 1.29 Å, half a plane of O at 1.45 Å and O at 1.54 Å beneath it as cut"}, "method": {"name": "r²SCAN+U (U = 2.5 eV on Fe and 1 eV on V) on a slab, with HSE06 for the band edges that are marked so", "program": "dft", "known_error": "Magnets with a gap are untested, and on ten faces of other crystals ionisation energies were on average 0.8 eV too low in r²SCAN and 0.4 eV off in HSE06, and up to 1.7 and 1.1 too low. No slab in those tests had a U."}, "notes": ["The slab was started in the crystal's magnetic order, and no other was tried at the face.", "The band edges are the crystal's own, and leave out the face's states in the gap.", "The moments are sizes, for each element's outermost atoms, however deep those lie. Each is within a sphere whose radius is about 0.4 of its atom's shortest bond, so a change in that bond at the face changes the value by that alone.", "The cut isn't flat, but goes round some atoms.", "The cut breaks 5.3 Fe–O (1.97 to 2.11 Å) and 5.3 Mg–O (2.01 to 2.40 Å) bonds per nm², for the two new faces together.", "With a U, the d or f electrons at a face may have several states, and no other was sought.", "The slab is bare and stoichiometric. A learned potential (PET-OMat) chose its cut and starting positions, from which r²SCAN+U relaxed it, with its middle held. A reconstruction may have been missed.", "The remaining notes are on the crystal's structure and ground state.", "In our tests on oxides, the gap in r²SCAN with a U missed measured ones by 0.5 eV on average, and was about as often too wide as too narrow.", "r²SCAN+U can choose the wrong magnetic order, or give one to a crystal that really has none."], "structure": {"cell": {"a": 6.657, "b": 8.053, "c": 9.738, "alpha": 105.12, "beta": 106.13, "gamma": 101.99}, "sites": [["Mg", "1a", 0, 0, 0], ["Mg", "2i", 0.2784, 0.7967, 0.2902], ["Fe", "2i", 0.0495, 0.7133, 0.5168], ["Fe", "2i", 0.3804, 0.4552, 0.1107], ["V", "2i", 0.0997, 0.5916, 0.8322], ["V", "2i", 0.225, 0.1559, 0.7739], ["V", "2i", 0.3953, 0.2271, 0.3707], ["O", "2i", 0.0123, 0.2142, 0.6666], ["O", "2i", 0.0692, 0.5518, 0.6421], ["O", "2i", 0.1194, 0.8017, 0.9141], ["O", "2i", 0.1313, 0.5357, 0.1527], ["O", "2i", 0.1866, 0.9384, 0.6922], ["O", "2i", 0.219, 0.1997, 0.9583], ["O", "2i", 0.2325, 0.2796, 0.4689], ["O", "2i", 0.2584, 0.0184, 0.2349], ["O", "2i", 0.332, 0.5361, 0.9225], ["O", "2i", 0.3589, 0.7692, 0.4995], ["O", "2i", 0.4425, 0.3753, 0.2789], ["O", "2i", 0.473, 0.2684, 0.7719]], "relaxed_in": "r²SCAN+U (U = 2.5 eV on Fe and 1 eV on V)", "starting_structure": "a calculated one from the Materials Project", "slab": {"atoms": 222, "thickness_A": 18.4, "surface_cell": {"a": 6.66, "b": 22.82, "gamma": 97.4}}}, "values": {"surface_energy_J_per_m2": 0.6, "ionisation_energy_eV": 8.2, "electron_affinity_eV": 5.53, "ionisation_energy_hse06_eV": 8.94, "electron_affinity_hse06_eV": 5.25, "gap_at_face_eV": 2.3, "filled_surface_states_above_valence_top_eV": 0.37, "tensile_surface_stress_averaged_over_directions_N_per_m": 1.3, "outer_atoms_move_out_from_slab_middle_A": {"O": 0.2}, "moment_within_spheres_of_topmost_atoms_μB": {"Fe": 3.89}, "their_moment_within_spheres_in_the_crystal_μB": {"Fe": 3.96}}, "ground_state": {"method": "r²SCAN+U", "program": "dft", "energy_above_hull_meV_per_atom": 2, "magnetic_order": "antiferromagnetic"}, "run_times": {"this_property": ["The learned potential PET-OMat, first guess at the structure, which DFT may not use (37 atoms): 11 s on 4 vCPUs (AMD EPYC).", "The learned potential PET-OMat, screening and relaxations of candidate slabs, 4 runs: from 3.0 min (at most 96 atoms, 1 face) to 22 min (at most 200 atoms, 9 faces) on 16 vCPUs, summing to 34 min.", "r²SCAN+U relaxation in a fixed cell, 5 runs (spin-polarised, cell with vacuum): from 68 s (74 atoms, 6 k-points, 6 steps) to 8.9 min (111 atoms, 6 k-points, 7 steps) on 16 vCPUs, summing to 25 min.", "r²SCAN+U relaxation in a fixed cell (222 atoms, 3 k-points, spin-polarised, cell with vacuum, 6 steps): 9.3 min on 32 vCPUs (Intel Xeon).", "r²SCAN+U single point, 11 runs (spin-polarised): from 22 s (74 atoms, 4 k-points, cell with vacuum) to 9.9 min (148 atoms, 4 k-points, cell with vacuum) on 16 vCPUs, summing to 31 min.", "r²SCAN+U single point with band energies, 4 runs (spin-polarised): from 31 s (37 atoms, 18 k-points, bands at 1 k-point) to 10 min (222 atoms, 4 k-points, bands at 11 k-points, cell with vacuum) on 16 vCPUs, summing to 20 min.", "HSE06 single point with band energies (37 atoms, 18 k-points, bands at 2 k-points, spin-polarised): 2.7 min on 16 vCPUs (AMD EPYC).", "HSE06 single point, 2 runs (spin-polarised, cell with vacuum): 2.6 min (74 atoms, 4 k-points) and 14 min (148 atoms, 2 k-points) on 16 vCPUs.", "Together these used 39 vCPU-hours.", "These runs were for 3 cuts of its faces together."]}}